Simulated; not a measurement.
{"formula": "Ca2MgCu3As4", "space_group": "P-4m2", "property": "optical response and colour of a metal", "method": {"name": "r²SCAN", "program": "dft", "known_error": "In our tests on 21 metals, its reflectance near 633 nm missed the measured one by 4 percentage points in the median, but by 19 to 28 in copper, TiN and AuAl₂, and in an earlier test by 38 in VN."}, "notes": ["The spectrum is that of independent particles, without local fields or spin–orbit coupling. The free electrons' damping isn't calculated, but taken as 0.1 eV. The transitions between bands are smeared by 0.1 eV, and their lifetimes, which would smooth peaks and dips, are left out.", "A reflectance is a flat surface's at normal incidence, and the colour is that of its mirror reflection in daylight. They and ε are means over polarisations. The film is free-standing and has that mean ε, and the sunlight is AM1.5G. The sphere is far smaller than the wavelength, and a value for a range is a mean over photon energy. The dip is the lowest clear local minimum from 390 to 750 nm, and its place is only rough.", "r²SCAN puts the filled d bands of Cu too high, so any transitions from them begin too low, in a true metal by some tenths of an eV.", "The lowest plasmon is taken as the first energy at which ε₁ rises through zero with an ε₂ under 2, or under 5 if that zero is sharp. The strongest peak of energy loss can lie far higher. Over 8 eV ε₁ often grazes zero, so the plasmon can be many eV wide, and another zero could have counted. Its energy hasn't been tested against measurement."], "structure": {"cell": {"a": 4.245, "c": 10.361}, "sites": [["Ca", "2g", 0, 0.5, 0.2674], ["Mg", "1a", 0, 0, 0], ["Cu", "1b", 0.5, 0.5, 0], ["Cu", "2g", 0, 0.5, 0.6236], ["As", "1c", 0.5, 0.5, 0.5], ["As", "1d", 0, 0, 0.5], ["As", "2g", 0, 0.5, 0.8539]], "relaxed_in": "r²SCAN", "starting_structure": "a calculated one from the Alexandria database"}, "values": {"unscreened_plasma_energy_of_free_electrons_eV": 4.54, "least_unscreened_plasma_energy_over_polarisations_eV": 0.5, "polarisation_of_plasmon_and_onset": "across c", "lowest_plasmon_eV": 14.83, "interband_onset_eV": null, "reflectance_percent": {"450 nm": 41, "550 nm": 39, "633 nm": 32, "650 nm": 31}, "permittivity_at_633_nm": {"ε1": 10, "ε2": 6.2}, "dip_in_reflectance": {"wavelength_nm": 720, "reflectance_percent": 29}, "interband_ε2": {"0.5 eV": 5.0, "0.75 eV": 6.0, "1 eV": 4.3, "1.25 eV": 3.2, "1.5 eV": 3.9, "2 eV": 6.2, "3 eV": 14, "5 eV": 8.0}, "colour_CIELAB": {"L*": 68, "a*": -6, "b*": -4, "C*": 7}, "sunlight_absorbed_by_an_opaque_piece_percent": 53, "daylight_through_a_10_nm_film_percent": 36, "width_of_hyperbolic_range_eV": 1.1, "absorption_of_a_small_sphere_in_water_um2_per_um3": {"400 to 700 nm": 11, "700 to 1350 nm": 11}, "mean_interband_ε2_from_800_to_2500_nm": 4.4}, "ground_state": {"method": "r²SCAN", "program": "dft", "energy_above_hull_meV_per_atom": 58, "magnetic_order": "none"}, "notes_on_the_results": {"notes": ["The free electrons' plasma energy is 4.54 eV (5.6 across c and 0.5 along c). The plasmon is given for light polarised across c, where the crystal conducts best. That polarisation's ε₁ first rises through zero at 1.59 eV, but with an ε₂ of 4.4 that is too damped to count as a plasmon. With such a loss a zero counts only if its width is under a fifth of its energy, and this one's width is 0.46 eV. The lowest zero that is sharp, or has little loss, is the plasmon at 14.83 eV.", "Up to 8 eV, the mean ε₂ of the transitions between bands has a local peak of 14 at 3.1 eV. For light polarised across c, the ε₂ of the transitions between bands is already over 1 at 0.3 eV, the lowest energy that is looked at, so no onset is given. A clear window, in which it stays under 1 just above the plasmon, is looked for only where the plasmon lies under 5 eV.", "At 633 nm, by axis, ε is 5.0 + 5.9i across c and 21 + 6.9i along c. Depending on the polarisation, it reflects 27% across c and 43% along c, a contrast of 16 points.", "Between 0.5 and 5 eV, a small sphere of it in water absorbs with its most prominent peak at 1.44 eV, where its cross-section for each volume is 25 μm² per μm³ and ε is −3.2 + 4.1i for the polarisation that absorbs most. By 5 eV that cross-section has risen further, to 60. The sphere's plasmon needs ε₁ near −3.5 and a small ε₂.", "From 0.3 eV, the lowest energy that is looked at, to 1.40 eV the crystal is hyperbolic: ε₁ is negative for one polarisation and positive for another, and in both larger in size than ε₂. The loss matters least at 0.52 eV, where ε is −99 + 28i across c and 17 + 2.1i along c. Its upper end is set by the negative ε₁, and just beyond it ε is −4.1 + 4.1i across c."]}, "run_times": {"this_property": ["r²SCAN single point with independent-particle optics (10 atoms, 294 k-points, 147-point k-mesh for the optics, 140 bands, k·p interpolation between the k-points): 97 s on 4 vCPUs (AMD EPYC)."]}}